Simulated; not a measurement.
{"formula": "Sr8As5S", "space_group": "I-4", "property": "electric field gradients and quadrupole couplings", "method": {"name": "r²SCAN+rVV10", "program": "dft", "known_error": "In our tests on 74 crystals, 83 quadrupole couplings of various elements lay typically 10% from the measured ones, and within 25% four times in five, though small ones can be far off."}, "notes": ["The gradients are for atoms at rest. Vzz is the tensor's principal value of largest size. A coupling is the size of eQVzz/h, for the isotope's tabulated quadrupole moment Q (Stone, IAEA, INDC(NDS)-0833, 2021). A site's number counts its element's sites in the structure's order."], "caution": "Some of these results are doubtful; see the notes after them.", "structure": {"cell": {"a": 9.349, "c": 9.382}, "sites": [["Sr", "8g", 0.0669, 0.1843, 0.3039], ["Sr", "8g", 0.0716, 0.3192, 0.9409], ["As", "2a", 0, 0, 0], ["As", "8g", 0.1277, 0.2508, 0.6225], ["S", "2c", 0, 0.5, 0.25]], "relaxed_in": "r²SCAN+rVV10", "starting_structure": "a guess, made by putting other elements into another crystal's structure, and relaxing or resizing it with learned potentials"}, "values": {"sites": {"Sr1": {"Vzz_1e21_V_per_m2": 3.05, "asymmetry": 0.98, "isotope": "87Sr", "quadrupole_coupling_size_MHz": 22.5, "highest_NQR_line_MHz": 3.44}, "Sr2": {"Vzz_1e21_V_per_m2": 3.2, "asymmetry": 0.82, "isotope": "87Sr", "quadrupole_coupling_size_MHz": 23.6, "highest_NQR_line_MHz": 3.71}, "As1": {"Vzz_1e21_V_per_m2": 3.59, "asymmetry": 0.0, "Vzz_axis": "along c", "isotope": "75As", "quadrupole_coupling_size_MHz": 27.0, "highest_NQR_line_MHz": 13.5}, "As2": {"Vzz_1e21_V_per_m2": 5.14, "asymmetry": 0.35, "Vzz_axis": "at 68° to its shortest bond (to Sr)", "isotope": "75As", "quadrupole_coupling_size_MHz": 38.7, "highest_NQR_line_MHz": 19.7}, "S": {"Vzz_1e21_V_per_m2": 1.95, "asymmetry": 0.0, "isotope": "33S", "quadrupole_coupling_size_MHz": 3.28, "highest_NQR_line_MHz": 1.64}}}, "ground_state": {"method": "r²SCAN+rVV10", "program": "dft", "energy_above_hull_meV_per_atom": 22, "magnetic_order": "none"}, "notes_on_the_results": {"notes": ["At As1, a coarser mesh of k-points changes the gradient by 11%.", "By Löwdin's projections, As1's p orbital along the axis of Vzz holds 1.31 electrons, and the two across it 1.33 each on average; As2's p orbital along the axis of Vzz holds 1.30 electrons, and the two across it 1.35 each on average. These counts move charge from anions to cations, so they compare only between sites with like neighbours, and to about 0.03 electron. In our tests an imbalance of under 0.2 electron followed the gradient poorly.", "At Sr1, Sr2 and S, a coarser mesh of k-points may change the gradient by up to a quarter, or by 0.04 × 10²¹ V/m² where it is small.", "Where the asymmetry is near 1, Vzz's sign and axis say little.", "The remaining notes are on the crystal's structure and ground state.", "The ground state's Fermi level lies about 0.4 eV below a gap of about 1.9 eV, with 1 hole between them for every 14 atoms."]}, "run_times": {"this_property": ["r²SCAN+rVV10 single point with electric field gradients, 2 runs (14 atoms): 20 s (6×6×6 k-mesh) and 35 s (500 k-points) on 16 vCPUs (AMD EPYC).", "r²SCAN+rVV10 single point (14 atoms, 6×6×6 k-mesh): 26 s on 16 vCPUs (AMD EPYC).", "Together these used 22 vCPU-minutes."]}}